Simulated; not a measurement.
{"material": "NiAl(110) on SnO₂(101) (rutile structure)", "family": "metal films on ceramics with which they would react", "design": {"metal": "NiAl(110)", "substrate": "SnO2(101)"}, "interface": "NiAl(110) on SnO₂(101) (rutile structure)", "metal_structure": "caesium chloride", "model": "A clean film on a clean face, at 0 K. It is strained to a common cell with at least six of its atoms to a layer, and never to a smaller one or a multiple of that, even where the two lattices match, so it usually meets the face at many different sites. The work of adhesion is the work to part them, or twice the metal's surface energy if that is less. The contact angle follows from it by the Young–Dupré equation.", "method": "r²SCAN+rVV10 with PAW at 450 eV, in the DFT code. The learned potential PET-MAD searched for the face's reconstruction and the film's placing, and DFT relaxed the lowest that it found, with the ceramic's lower half held and the film's outer layers rigid. There is no dipole correction. Each material's crystal and surface energy, and an insulator's band edges, were calculated once beforehand, and aren't among this design's timed runs.", "check_against_measurements": {"summary": "This method failed its check. On 45 pairs that would react, changes in the work of adhesion were 1.3 J/m² from those of liquid drops, mostly read at second hand, where 0.45 was allowed and predicting none gives 0.94. Under half of the large changes had the right sign. The drops' works were divided by 0.78, for temperature. A real drop lies on the products of its reaction, while this film lies on the unreacted crystal. The angle was not scored, and the height and any barrier are unchecked.", "properties": {}}, "warnings": ["A barrier below about 1 eV may be no barrier at all, since r²SCAN's Fermi level stops near its own conduction edge, which lies up to 0.8 eV below HSE06's.", "The film is perfectly ordered, and none of its elements is let gather at a face. Its contact angle is only formal."], "caution": "Some of these results are doubtful; see the notes after them.", "work_of_adhesion_J_per_m2": 2.48, "work_to_part_J_per_m2": 2.48, "work_to_part_before_sides_relax_J_per_m2": 6.18, "work_to_part_by_PET_MAD_J_per_m2": 2.11, "given_back_as_sides_relax_J_per_m2": {"film": 0.2, "ceramic": 3.5}, "contact_angle_degrees": 76, "metal_surface_energy_J_per_m2": 2.0, "ceramic_surface_energy_mean_of_both_faces_J_per_m2": 1.94, "first_layer_above_highest_ceramic_atom_angstrom": 1.01, "first_layer_to_nearest_ceramic_atom": {"Al–O": {"least_angstrom": 1.75, "mean_angstrom": 1.98, "film_atoms": 9, "film_atoms_near_the_least": 8, "near_means_within_angstrom": 0.35}, "Al–Sn": {"least_angstrom": 2.73, "mean_angstrom": 3.08, "film_atoms": 9, "film_atoms_near_the_least": 5, "near_means_within_angstrom": 0.35}, "Ni–O": {"least_angstrom": 1.93, "mean_angstrom": 2.28, "film_atoms": 9, "film_atoms_near_the_least": 6, "near_means_within_angstrom": 0.35}, "Ni–Sn": {"least_angstrom": 2.65, "mean_angstrom": 3.1, "film_atoms": 9, "film_atoms_near_the_least": 4, "near_means_within_angstrom": 0.35}}, "in_the_top_angstrom_of_a_cell_of_the_bare_face": "2 O and 2 Sn", "area_angstrom2": 108.6, "film_principal_strains": [0.0517, -0.0059], "angle_as_laid_between_film_shortest_in_plane_bond_and_face_shortest_repeat_degrees": 31.1, "k_mesh": [3, 2, 1], "electron_barrier_with_HSE06_edges_eV": -0.25, "ceramic_HSE06_gap_on_its_mesh_eV": 2.92, "barrier_range_over_the_middle_atoms_eV": 0.69, "barrier_definition": "The bulk's HSE06 conduction edge, lined up on the electrostatic potential at the slab's middle atoms, less the slab's r²SCAN+rVV10 Fermi level. The range is the span of those atoms' line-ups. That span is between single sites of a thin, relaxed slab, and isn't the mean's error. In 173 test designs the innermost atoms alone moved the mean by at most about 0.25 eV.", "bulk_HSE06_and_r2SCAN_edges_seconds_on_16_CPUs": 33, "crystals": ["NiAl is indexed in Pm-3m, with a = 2.857 Å, as DFT relaxed it. It started from the Crystallography Open Database's entry 9008802, which PET-MAD relaxed first."], "structure_relaxed_by_PET_MAD": {"cell_angstrom": [[0.0, -9.492, 0.0], [11.445, -4.746, 0.0], [0.0, 0.0, 28.532]], "elements": ["O", "O", "O", "O", "O", "O", "O", "O", "Sn", "Sn", "Sn", "Sn", "Sn", "Sn", "Sn", "Sn", "O", "O", "O", "O", "O", "O", "O", "O", "O", "O", "O", "O", "O", "O", "O", "O", "Sn", "Sn", "Sn", "Sn", "Sn", "Sn", "Sn", "Sn", "O", "O", "O", "O", "O", "O", "O", "O", "O", "O", "O", "O", "O", "O", "O", "O", "Sn", "Sn", "Sn", "Sn", "Sn", "Sn", "Sn", "Sn", "O", "O", "O", "O", "O", "O", "O", "O", "O", "O", "O", "O", "O", "O", "O", "O", "Sn", "Sn", "Sn", "Sn", "Sn", "Sn", "Sn", "Sn", "O", "O", "O", "O", "O", "O", "O", "O", "Al", "Al", "Al", "Al", "Al", "Al", "Al", "Al", "Al", "Ni", "Ni", "Ni", "Ni", "Ni", "Ni", "Ni", "Ni", "Ni", "Al", "Al", "Al", "Al", "Al", "Al", "Al", "Al", "Al", "Ni", "Ni", "Ni", "Ni", "Ni", "Ni", "Ni", "Ni", "Ni", "Al", "Al", "Al", "Al", "Al", "Al", "Al", "Al", "Al", "Ni", "Ni", "Ni", "Ni", "Ni", "Ni", "Ni", "Ni", "Ni", "Al", "Al", "Al", "Al", "Al", "Al", "Al", "Al", "Al", "Ni", "Ni", "Ni", "Ni", "Ni", "Ni", "Ni", "Ni", "Ni"], "positions_angstrom": [[0.983, -6.24, 5.5], [0.983, -1.494, 5.5], [6.706, -6.24, 5.5], [6.706, -10.986, 5.5], [3.845, -5.627, 5.5], [3.845, -10.373, 5.5], [9.567, -5.627, 5.5], [9.567, -10.373, 5.5], [5.083, -6.936, 6.372], [5.083, -2.191, 6.372], [10.806, -6.936, 6.372], [10.806, -11.682, 6.372], [2.222, -9.676, 6.372], [2.222, -4.93, 6.372], [7.944, -9.676, 6.372], [7.944, -4.93, 6.372], [3.373, -8.028, 7.063], [3.373, -3.282, 7.063], [9.096, -8.028, 7.063], [9.096, -12.774, 7.063], [0.512, -8.584, 7.063], [0.512, -3.838, 7.063], [6.234, -8.584, 7.063], [6.234, -3.838, 7.063], [4.89, -6.2, 8.25], [4.89, -10.946, 8.25], [10.613, -6.2, 8.25], [10.613, -10.946, 8.25], [2.029, -5.666, 8.251], [2.029, -0.92, 8.251], [7.751, -5.666, 8.251], [7.751, -10.412, 8.251], [3.218, -7.165, 8.975], [3.218, -2.419, 8.975], [8.941, -7.165, 8.975], [8.941, -11.911, 8.975], [0.357, -9.447, 8.975], [0.357, -4.701, 8.975], [6.079, -9.447, 8.975], [6.079, -4.701, 8.975], [4.428, -8.57, 9.797], [4.428, -3.824, 9.797], [10.15, -8.57, 9.797], [10.15, -13.316, 9.797], [1.566, -8.041, 9.797], [1.566, -3.295, 9.797], [7.289, -8.041, 9.797], [7.289, -3.295, 9.797], [0.272, -5.592, 10.899], [0.221, -0.929, 10.831], [5.968, -5.644, 10.866], [5.98, -10.355, 10.856], [3.1, -6.199, 10.83], [3.118, -1.517, 10.885], [8.825, -6.268, 10.871], [8.848, -10.951, 10.841], [1.45, -7.098, 11.607], [1.412, -2.396, 11.685], [7.142, -7.148, 11.641], [7.156, -11.841, 11.607], [4.291, -9.5, 11.633], [4.259, -4.718, 11.614], [10.024, -9.436, 11.648], [9.984, -4.786, 11.613], [5.548, -8.088, 12.56], [5.478, -3.274, 12.417], [11.193, -7.99, 12.634], [11.271, -12.858, 12.421], [2.7, -8.49, 12.457], [2.622, -3.844, 12.625], [8.36, -8.613, 12.534], [8.367, -3.776, 12.491], [1.328, -6.329, 13.589], [1.313, -1.306, 13.413], [7.119, -6.274, 13.527], [6.999, -11.073, 13.513], [4.27, -5.606, 13.428], [4.201, -10.306, 13.545], [9.821, -5.508, 13.551], [9.907, -10.511, 13.419], [5.402, -7.031, 14.324], [5.234, -2.394, 14.266], [11.133, -6.764, 14.44], [11.057, -11.937, 14.184], [2.526, -9.368, 14.325], [2.618, -4.987, 14.461], [8.24, -9.708, 14.318], [8.078, -4.692, 14.343], [3.632, -7.422, 15.175], [2.415, -2.148, 16.038], [8.757, -7.525, 15.921], [10.136, -11.308, 15.988], [-0.109, -8.67, 15.586], [0.035, -4.203, 15.946], [6.084, -8.375, 15.804], [5.8, -5.561, 15.759], [8.834, -15.651, 17.062], [4.909, -14.19, 16.992], [1.122, -12.559, 16.86], [10.101, -12.97, 16.878], [6.243, -11.515, 17.034], [2.468, -10.039, 16.973], [7.573, -18.159, 16.764], [3.565, -16.836, 16.948], [11.4, -19.908, 16.986], [10.072, -17.78, 17.272], [6.262, -16.198, 17.317], [2.513, -14.674, 17.119], [11.304, -15.201, 17.127], [7.761, -13.545, 16.926], [3.912, -12.106, 17.155], [8.508, -10.846, 17.043], [4.938, -9.411, 17.158], [1.18, -7.887, 17.153], [10.708, -16.449, 19.066], [6.94, -14.859, 19.034], [3.04, -13.336, 19.039], [11.966, -13.869, 19.044], [8.152, -12.258, 18.992], [4.348, -10.708, 19.042], [9.406, -19.162, 19.03], [5.586, -17.575, 19.064], [1.776, -15.98, 19.007], [8.132, -17.045, 19.021], [4.293, -15.478, 19.002], [11.955, -18.579, 19.001], [9.472, -14.298, 18.953], [5.589, -12.844, 18.969], [1.741, -11.234, 19.068], [6.932, -10.117, 18.958], [3.047, -8.634, 18.968], [10.718, -11.753, 19.051], [8.78, -15.705, 21.011], [4.965, -14.123, 21.011], [1.15, -12.541, 21.011], [10.052, -13.068, 21.011], [6.237, -11.486, 21.011], [2.422, -9.904, 21.011], [7.508, -18.341, 21.011], [3.693, -16.759, 21.011], [11.324, -19.923, 21.011], [10.052, -17.814, 21.011], [6.237, -16.232, 21.011], [2.422, -14.65, 21.011], [11.324, -15.177, 21.011], [7.508, -13.595, 21.011], [3.693, -12.013, 21.011], [8.78, -10.959, 21.011], [4.965, -9.377, 21.011], [1.15, -7.795, 21.011], [10.688, -16.496, 23.032], [6.873, -14.914, 23.032], [3.058, -13.332, 23.032], [11.959, -13.859, 23.032], [8.144, -12.277, 23.032], [4.329, -10.695, 23.032], [9.416, -19.132, 23.032], [5.601, -17.55, 23.032], [1.786, -15.968, 23.032], [8.144, -17.023, 23.032], [4.329, -15.441, 23.032], [11.959, -18.605, 23.032], [9.416, -14.386, 23.032], [5.601, -12.804, 23.032], [1.786, -11.222, 23.032], [6.873, -10.168, 23.032], [3.058, -8.586, 23.032], [10.688, -11.75, 23.032]]}, "structure_relaxed_by_DFT": {"cell_angstrom": [[0.0, -9.492, 0.0], [11.445, -4.746, 0.0], [0.0, 0.0, 28.532]], "elements": ["O", "O", "O", "O", "O", "O", "O", "O", "Sn", "Sn", "Sn", "Sn", "Sn", "Sn", "Sn", "Sn", "O", "O", "O", "O", "O", "O", "O", "O", "O", "O", "O", "O", "O", "O", "O", "O", "Sn", "Sn", "Sn", "Sn", "Sn", "Sn", "Sn", "Sn", "O", "O", "O", "O", "O", "O", "O", "O", "O", "O", "O", "O", "O", "O", "O", "O", "Sn", "Sn", "Sn", "Sn", "Sn", "Sn", "Sn", "Sn", "O", "O", "O", "O", "O", "O", "O", "O", "O", "O", "O", "O", "O", "O", "O", "O", "Sn", "Sn", "Sn", "Sn", "Sn", "Sn", "Sn", "Sn", "O", "O", "O", "O", "O", "O", "O", "O", "Al", "Al", "Al", "Al", "Al", "Al", "Al", "Al", "Al", "Ni", "Ni", "Ni", "Ni", "Ni", "Ni", "Ni", "Ni", "Ni", "Al", "Al", "Al", "Al", "Al", "Al", "Al", "Al", "Al", "Ni", "Ni", "Ni", "Ni", "Ni", "Ni", "Ni", "Ni", "Ni", "Al", "Al", "Al", "Al", "Al", "Al", "Al", "Al", "Al", "Ni", "Ni", "Ni", "Ni", "Ni", "Ni", "Ni", "Ni", "Ni", "Al", "Al", "Al", "Al", "Al", "Al", "Al", "Al", "Al", "Ni", "Ni", "Ni", "Ni", "Ni", "Ni", "Ni", "Ni", "Ni"], "positions_angstrom": [[0.983, -6.24, 5.5], [0.983, -1.494, 5.5], [6.706, -6.24, 5.5], [6.706, -10.986, 5.5], [3.845, -5.627, 5.5], [3.845, -10.373, 5.5], [9.567, -5.627, 5.5], [9.567, -10.373, 5.5], [5.083, -6.936, 6.372], [5.083, -2.191, 6.372], [10.806, -6.936, 6.372], [10.806, -11.682, 6.372], [2.222, -9.676, 6.372], [2.222, -4.93, 6.372], [7.944, -9.676, 6.372], [7.944, -4.93, 6.372], [3.373, -8.028, 7.063], [3.373, -3.282, 7.063], [9.096, -8.028, 7.063], [9.096, -12.774, 7.063], [0.512, -8.584, 7.063], [0.512, -3.838, 7.063], [6.234, -8.584, 7.063], [6.234, -3.838, 7.063], [4.89, -6.2, 8.25], [4.89, -10.946, 8.25], [10.613, -6.2, 8.25], [10.613, -10.946, 8.25], [2.029, -5.666, 8.251], [2.029, -0.92, 8.251], [7.751, -5.666, 8.251], [7.751, -10.412, 8.251], [3.218, -7.165, 8.975], [3.218, -2.419, 8.975], [8.941, -7.165, 8.975], [8.941, -11.911, 8.975], [0.357, -9.447, 8.975], [0.357, -4.701, 8.975], [6.079, -9.447, 8.975], [6.079, -4.701, 8.975], [4.428, -8.57, 9.797], [4.428, -3.824, 9.797], [10.15, -8.57, 9.797], [10.15, -13.316, 9.797], [1.566, -8.041, 9.797], [1.566, -3.295, 9.797], [7.289, -8.041, 9.797], [7.289, -3.295, 9.797], [0.268, -5.599, 10.881], [0.222, -0.94, 10.815], [5.964, -5.656, 10.843], [5.974, -10.368, 10.839], [3.099, -6.193, 10.815], [3.114, -1.505, 10.867], [8.824, -6.255, 10.85], [8.84, -10.936, 10.826], [1.458, -7.094, 11.613], [1.418, -2.399, 11.689], [7.148, -7.137, 11.643], [7.159, -11.84, 11.612], [4.292, -9.501, 11.636], [4.266, -4.722, 11.619], [10.028, -9.432, 11.653], [9.995, -4.787, 11.614], [5.552, -8.093, 12.542], [5.492, -3.293, 12.416], [11.199, -7.996, 12.623], [11.267, -12.845, 12.392], [2.7, -8.487, 12.467], [2.631, -3.842, 12.6], [8.354, -8.603, 12.52], [8.378, -3.766, 12.471], [1.301, -6.302, 13.567], [1.309, -1.298, 13.397], [7.098, -6.239, 13.498], [6.966, -11.045, 13.494], [4.249, -5.639, 13.407], [4.194, -10.324, 13.524], [9.822, -5.528, 13.519], [9.867, -10.508, 13.41], [5.402, -7.041, 14.311], [5.22, -2.406, 14.275], [11.139, -6.758, 14.455], [11.035, -11.92, 14.154], [2.536, -9.377, 14.335], [2.616, -4.988, 14.465], [8.21, -9.691, 14.315], [8.095, -4.684, 14.335], [3.633, -7.464, 15.15], [2.431, -2.172, 16.029], [8.775, -7.519, 15.891], [10.194, -11.298, 15.995], [-0.059, -8.638, 15.501], [0.085, -4.2, 15.952], [6.12, -8.386, 15.761], [5.769, -5.594, 15.749], [8.831, -15.673, 17.063], [4.956, -14.203, 17.023], [1.171, -12.586, 16.915], [10.195, -12.973, 16.87], [6.309, -11.547, 17.081], [2.46, -10.078, 16.972], [7.6, -18.157, 16.767], [3.571, -16.854, 16.924], [11.451, -19.903, 17.001], [10.086, -17.802, 17.229], [6.279, -16.221, 17.278], [2.556, -14.674, 17.125], [11.302, -15.27, 17.17], [7.878, -13.499, 16.892], [3.978, -12.116, 17.095], [8.566, -10.806, 17.03], [4.971, -9.45, 17.12], [1.202, -7.92, 17.182], [10.684, -16.484, 19.074], [6.955, -14.862, 19.005], [3.055, -13.331, 19.023], [11.973, -13.894, 19.044], [8.174, -12.259, 18.978], [4.359, -10.722, 19.025], [9.434, -19.162, 19.027], [5.584, -17.591, 19.044], [1.804, -15.986, 19.0], [8.11, -17.061, 18.999], [4.307, -15.486, 18.986], [11.97, -18.596, 19.012], [9.49, -14.292, 18.921], [5.588, -12.858, 18.988], [1.737, -11.245, 19.069], [6.964, -10.119, 18.956], [3.061, -8.652, 18.932], [10.751, -11.771, 19.045], [8.778, -15.709, 20.991], [4.964, -14.127, 20.991], [1.148, -12.545, 20.991], [10.05, -13.073, 20.991], [6.235, -11.491, 20.991], [2.42, -9.909, 20.991], [7.507, -18.346, 20.991], [3.692, -16.764, 20.991], [11.322, -19.928, 20.991], [10.05, -17.819, 20.991], [6.235, -16.237, 20.991], [2.42, -14.655, 20.991], [11.322, -15.182, 20.991], [7.507, -13.6, 20.991], [3.692, -12.018, 20.991], [8.779, -10.963, 20.991], [4.964, -9.381, 20.991], [1.148, -7.799, 20.991], [10.686, -16.5, 23.012], [6.871, -14.918, 23.012], [3.056, -13.336, 23.012], [11.958, -13.864, 23.012], [8.143, -12.282, 23.012], [4.328, -10.7, 23.012], [9.414, -19.137, 23.012], [5.599, -17.555, 23.012], [1.784, -15.973, 23.012], [8.143, -17.028, 23.012], [4.328, -15.446, 23.012], [11.958, -18.61, 23.012], [9.414, -14.391, 23.012], [5.599, -12.809, 23.012], [1.784, -11.227, 23.012], [6.871, -10.172, 23.012], [3.056, -8.59, 23.012], [10.686, -11.754, 23.012]]}, "notes_on_the_results": {"known_limit": "The size of a negative barrier is unsure. Such a value says only that this method finds no barrier, with r²SCAN+rVV10's Fermi level above even HSE06's bulk conduction edge. Electrons can then enter the ceramic and bend its bands over 1 to 3 nm, so the value depends on the depth at which it's read, which here is the middle of a thin slab. On TiO₂ and titanates, and less so on NaTaO₃ and WO₃, a negative value may come more from the line-up than from bending, as it depends on which atoms place the edge. Which atoms place the edge correctly wasn't established.", "warnings": ["This interface has reacted: the film has pulled 3 O out of place, breaking each one's shortest bond to the ceramic. So these works are not those of an intact interface.", "The ceramic's top, from which the height is taken, is at its highest O, and 0.91 Å above the bare face's. Of the atoms in its outer 1 Å, 7 of 8 O have risen by 0.38 to 0.91 Å and 2 of 8 Sn have risen by 0.21 to 0.22 Å. The rest have kept their heights within 0.1 Å.", "By PET-MAD's energies of known phases, these two would react, by 0.72 eV an atom. This is their contact before any new phase has grown."]}, "run_times": ["search of a film's placings with PET-MAD (168 atoms): 249 s on 16 vCPUs (AMD EPYC).", "r²SCAN+rVV10 relaxation of a slab, 7 runs (72 to 168 atoms): 76 to 1,680 s each on 16 vCPUs (Intel Xeon).", "r²SCAN+rVV10 levels of a slab (168 atoms): 117 s on 16 vCPUs (Intel Xeon)."]}